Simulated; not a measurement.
{"formula": "TmRu2Ge2", "space_group": "I4/mmm", "property": "Mössbauer parameters", "of": {"nucleus": "99Ru"}, "method": {"name": "r²SCAN", "program": "our DFT code", "known_error": "In our tests its isomer shifts missed 11 measured ones by 0.06 mm/s on average, of a range of 1.9."}, "notes": ["The parameters are for atoms at rest. Velocities are for the γ ray of 89.4 keV. The coupling is eQVzz, for the excited level's tabulated quadrupole moment Q of +231 mb (Stone, IAEA, INDC(NDS)-0833, 2021).", "The isomer shift is against Ru metal, from the density at the nucleus by a straight line that is fitted to the measured shifts of 11 sites. Four of those are complex ions, which we calculated in salts of our own choice. We haven't compared this nucleus's calculated couplings with measured ones. Any hyperfine field from the 4f moments of Tm is left out.", "The remaining notes are on the crystal's structure and ground state.", "Tm is calculated as trivalent, with its 4f electrons held in the core, so their moment and levels are left out. Its PAW file is pslibrary's, regenerated with an added f projector that was set by agreement with VASP."], "values": {"sites": {"Ru": {"isomer_shift_mm_per_s": -0.45, "quadrupole_coupling_mm_per_s": 0.35, "Vzz_1e21_V_per_m2": 4.51, "asymmetry": 0, "Vzz_axis": "along c"}}}, "structure": {"cell": {"a": 4.226, "c": 9.698}, "sites": [["Tm", "2a", 0, 0, 0], ["Ru", "4d", 0, 0.5, 0.25], ["Ge", "4e", 0, 0, 0.3701]], "relaxed_in": "r²SCAN", "starting_structure": "a calculated one from the Materials Project"}, "ground_state": {"method": "r²SCAN", "program": "our DFT code", "energy_above_hull_meV_per_atom": 0, "magnetic_order_without_4f_moments": "none"}, "notes_on_the_results": {"notes": ["By Löwdin's projections, Ru's d orbitals hold 7.55 electrons, and dxy + dx²−y² − (dxz + dyz)/2 − dz² is −0.17, with z along the axis of Vzz. These counts move charge from anions to cations, so they compare only between sites with like neighbours, and to about 0.03 electron. A positive imbalance makes Vzz more positive, but uneven p orbitals, which aren't counted, often outweigh it."]}, "run_times": {"this_property": ["Our DFT code, r²SCAN single point with electric field gradients, 2 runs (5 atoms): 14 s (2,025 k-points) and 31 s (4,800 k-points) on 4 vCPUs (AMD EPYC).", "Our DFT code, r²SCAN single point (5 atoms, 1,125 k-points): 13 s on 4 vCPUs (AMD EPYC).", "Together these used 3.9 vCPU-minutes."]}}